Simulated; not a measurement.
{"formula": "Tl3TiF6", "space_group": "Immm", "property": "band gap", "method": {"name": "HSE06, without phonons or spin–orbit coupling, but for the values that name the coupling", "program": "dft", "known_error": "In our tests on 44 magnetic insulators of 3d metals, HSE06 missed the measured gap, mostly an edge of absorption, by 0.7 eV on average, and was usually too wide."}, "notes": ["The least direct gap is taken within one spin.", "HSE06's band edges were sought on its k-mesh, at points where the ground state's bands lie at or near their edges, and where its own levels pointed to a narrower gap. So a place that symmetry doesn't fix is usually taken from those bands, and is only rough.", "HSE06 can hold up moments and open a false gap in a compound that is really a metal, as many with one d electron or a mixed valence are.", "That is with the moments along c, and is only an estimate, since a magnet's band edges may be other states in the two methods.", "Coordinates of k are in the reciprocal axes of the conventional cell.", "The remaining notes are on the crystal's structure and ground state.", "r²SCAN+U can choose the wrong magnetic order, or give one to a crystal that really has none.", "A U can give moments to a compound with one d electron that really has none, as it does the metal SrVO₃, and VO₂, whose ions really pair.", "With a U, an order of the d orbitals can distort a crystal far more than it really does."], "caution": "The crystal's structure or ground state is in some doubt; see the notes after the results.", "structure": {"cell": {"a": 5.97, "b": 7.056, "c": 9.308}, "sites": [["Tl", "2a", 0, 0, 0], ["Tl", "4j", 0.5, 0, 0.2869], ["Ti", "2c", 0.5, 0.5, 0], ["F", "4i", 0, 0, 0.2856], ["F", "8n", 0.2518, 0.3158, 0]], "relaxed_in": "r²SCAN+U (U = 1.4 eV on Ti)", "starting_structure": "a calculated one from the Materials Project"}, "values": {"band_gap_eV": 2.02, "gap_type": "indirect", "valence_top_at": "zone-boundary point k = (0.5, 0.5, 0)", "conduction_bottom_at": "near k = (0.67, 0.2, 0)", "least_direct_gap_eV": 2.06, "least_direct_gap_at": "near k = (0.67, 0.2, 0)", "band_gap_with_spin_orbit_eV": 1.82, "sizes_of_the_largest_moments_within_atomic_spheres_μB": {"Ti": 0.72}}, "ground_state": {"method": "r²SCAN+U", "program": "dft", "energy_above_hull_meV_per_atom": 51, "band_gap_eV": 1.21, "band_gap_with_spin_orbit_eV": 1.01, "magnetic_order": "ferromagnetic", "kind_of_order_is_decided_in_this_method": false}, "notes_on_the_results": {"notes": ["Both edges belong to the majority spin.", "The gap with spin–orbit coupling is HSE06's, less the 0.20 eV that the coupling takes from the gap in r²SCAN+U on this structure.", "The remaining notes are on the crystal's structure and ground state.", "The crystal's relaxation began in space group Fm-3m with 10 atoms in the primitive cell, and didn't keep that symmetry.", "Another structure of this formula, one from the Materials Project in space group Immm too but with its atoms arranged differently, lies 6 meV per atom below the crystal.", "The magnetic order is undecided, since the lowest states are too close to rank with confidence."]}, "run_times": {"this_property": ["HSE06 single point with band energies (10 atoms, 45 k-points, bands at 8 k-points, spin-polarised): 49 s on 16 vCPUs (Intel Xeon)."]}}